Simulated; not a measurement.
{"formula": "CeFe4P12", "space_group": "Im-3", "property": "point defect", "of": {"defect": "Ge on P's site"}, "method": {"name": "r²SCAN supercell at one k-point, searched from several starting structures in PBEsol, corrected for its size, and set against HSE06's band edges", "program": "VASP 6.6.1, with our DFT code for the band edges and the permittivity, and pydefect 0.10.1 for the correction", "known_error": "Twenty-four acceptors' levels were 0.26 eV from measured ones on average, and mostly too deep; formation energies were 0.5 eV off for Schottky and Frenkel pairs, nearly all in halides, and a like calculation of neutral oxygen vacancies was 0.8 eV off."}, "notes": ["Charges from +1 to −1 were calculated, in a supercell of 68 atoms whose images lie 11.0 Å apart. There, at one mean-value k-point, away from Γ, VASP relaxed eight defect structures with PBEsol, and then, with r²SCAN, the best at each charge that the defect held. A relaxation stops, often at its first step in the second functional, once it is predicted to gain under 4 meV more in the first or 8 meV in the second, and that gain is counted. One that runs out of steps may have up to 50 meV left. The size correction (after Kumagai and Oba) uses a static permittivity of 38.", "Only the nearest neighbours are listed, so longer bonds may be left out. HSE06 may make the gap of a non-magnetic compound of Fe far too wide, as it does pyrite's by over 1 eV, so levels may lie nearer one edge or both than is given. The edges' error also passes into the formation energies of charged states, and of those with a shallow or localised carrier.", "The remaining notes are on the crystal's structure and ground state.", "r²SCAN leaves the 4f electron of trivalent Ce at the Fermi level, which can make an insulator a metal. A partly filled 4f shell has several states in r²SCAN, and a calculation can end in one that is up to 0.1 eV per atom above the lowest."], "caution": "Some of these results are doubtful; see the notes after them.", "values": {"host_band_gap_eV": 1.15, "stable_charges": [0, -1], "transition_levels": [{"charges": "0/-1", "above_valence_band_eV": 0.01, "below_conduction_band_eV": 1.15, "kind": "shallow acceptor"}], "formation_energy_with_fermi_level_at_valence_band_top_eV": {"0": 1.45, "-1": 1.46}, "formation_energy_with_fermi_level_in_mid_gap_eV": 0.88, "growth_for_these_energies": {"favours_the_defect": "most", "chemical_potentials_from_elements_at_0_K_eV": {"Ge": 0.0, "P": -0.43}, "in_equilibrium_with": ["elemental Ge", "solid CeP from the Materials Project", "solid FeP from the Materials Project"]}}, "structure": {"cell": {"a": 7.761}, "sites": [["Ce", "2a", 0, 0, 0], ["Fe", "8c", 0.25, 0.25, 0.25], ["P", "24g", 0, 0.151, 0.3513]], "relaxed_in": "r²SCAN", "starting_structure": "a calculated one from the Materials Project"}, "ground_state": {"method": "r²SCAN", "program": "our DFT code", "energy_above_hull_meV_per_atom": 0, "magnetic_order": "none"}, "notes_on_the_results": {"notes": ["Aligned by the mean electrostatic potential, HSE06's valence-band top lies 0.43 eV below r²SCAN's, and its conduction-band bottom 0.16 eV above r²SCAN's, whose gap is 0.56 eV with the supercell's settings. Unless it is said below, a deep level stays put while those edges move, so its depth changes by that edge's shift.", "The level (0/−1) is shallow: no deeper state of its hole was found by a search that began in PBEsol, and a hydrogen-like model with a calculated band mass of 0.83 free-electron masses binds it by under 0.01 eV.", "At a charge of −1, it has 2 Fe at 2.33 Å and 2 P at 2.35 to 2.42 Å, where P had 2 Fe at 2.23 Å and 2 P at 2.31 to 2.34 Å.", "Much of the conduction-band bottom lies on Ce, whose 4f levels r²SCAN misplaces, so the defect's levels are less sure than usual. This method can miss carriers that trap themselves on low-spin Co in its oxides, so it may miss one on Fe here, and a shallow level may in truth be deep.", "With the Fermi level at the valence-band top, the formation energy is 1.97 eV at a charge of +1. By these runs that charge is never stable, and in a larger cell the defect may not keep it.", "The remaining notes are on the crystal's structure and ground state.", "At its size, the gap in r²SCAN is typically 20 to 40% too narrow, by our tests, and can be under half the real one."]}, "run_times": {"this_property": ["Our DFT code, r²SCAN single point (17 atoms, 4×4×4 k-mesh): 22 s on 4 vCPUs (Intel Xeon Platinum 8175M).", "Our DFT code, HSE06 single point with band energies (17 atoms, 4×4×4 k-mesh, bands at 1 k-point): 54 s on 16 vCPUs (Intel Xeon).", "Our DFT code, r²SCAN single point with band energies (17 atoms, 5×5×5 k-mesh, bands at 4 k-points): 10 s on 4 vCPUs (Intel Xeon).", "Our DFT code, r²SCAN DFPT Γ-point phonons, permittivity and Born charges with their ground state (17 atoms, 6×6×6 k-mesh, 8×8×8 k-mesh for the field's response in a reduced basis): 9.9 min on 16 vCPUs (AMD EPYC).", "pydefect, finite-size charge corrections, 8 runs: 2 to 3 s each on 4 vCPUs (AMD EPYC), summing to 20 s.", "Its runs, timed or not, include those on the perfect crystal, and any on an element, but not those behind its hull of competing phases."]}}